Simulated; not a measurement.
{"material": "amorphous As₄₀Ge₁₈Se₄₂", "family": "infrared chalcogenide glasses", "design": {"base": "Se", "second": "Ge", "second_percent": 18, "third": "As", "third_percent": 40, "fourth": null, "fourth_percent": 0}, "nominal_atomic_percent": {"As": 40.0, "Ge": 18.0, "Se": 42.0}, "method": "One cell of this glass, which learned potentials quenched from the melt and DFT then relaxed. One cell's values scatter about the glass's. The melts were cooled under a load, which was chosen to bring six trial glasses near their measured densities. So fast a quench leaves more disorder than a real glass has, and the composition may really crystallise or unmix. VASP then calculated the cells in r²SCAN+rVV10 at one k-point, without spin. A learned potential proposes how the ions follow a strain or a field, and directions in which it slides are pinned. That can leave one cell's modulus a fifth too high. The moduli are Voigt's averages, an upper bound. Neighbours are counted within 0.4 Å of the sum of their covalent radii but not across four-membered rings, and their means are over the atoms. The mean bond length averages each kind of bond's median. The formation energy is from the elements' crystals and molecules, with no correction. The electrons' responses are plain r²SCAN's. The spectrum is of independent electrons on a finer mesh, with the empty bands raised by HSE06's shift. Tauc's line is fitted where α is 100,000 to 400,000 per cm. The index is at 1550 nm, from that spectrum alone. The index leaves out the defects' absorption, below the Tauc gap or under 0.25 eV in r²SCAN. A nearly gapless cell's index can be a fifth from the others'.", "check_against_measurements": {"summary": "Against measurements on chalcogenide films and glasses, this method's mean error, and its root-mean-square error in a change, were: density 3% low and 4% (32 cases, and 1 with no value); Young's modulus 14% low and 20% (32 cases); index 7% high and 11% (18 cases); dielectric constant κ 4% high and 24% (8 cases, and 2 with no value); Tauc gap 22% low and 29% (27 cases). Over amorphous materials of all sorts, they were 1% high and 2% for 50 bond lengths, and 1% high and 13% for 53 coordination numbers. Between like materials the Tauc gap did no better than predicting no change. There were too few cases to judge dielectric constant κ. No formation energy or thermal conductivity was compared.", "properties": {"density": {"bar": "met", "least_change_taken_as_resolved": "10%"}, "Young's modulus": {"bar": "missed, with an error in a change of 20%, against a bar of 13% and 44% for predicting no change", "least_change_taken_as_resolved": "22%"}, "refractive index": {"bar": "missed, with an error in a change of 11%, against a bar of 3.5% and 22% for predicting no change", "least_change_taken_as_resolved": "13%"}, "mean bond length": {"bar": "missed, with an error in a change of 2.7% among films, against a bar of 2% and 22% for predicting no change", "least_change_taken_as_resolved": "4%"}, "mean coordination number": {"bar": "missed, with an error in a change of 13% (15% among films), against a bar of 10% and 69% for predicting no change", "least_change_taken_as_resolved": "17%"}}, "failed": {"Tauc gap, between like materials": "an error in a change of 29%, against a bar of 9% and 24% for predicting no change"}}, "atoms_in_the_cell": {"As": 40, "Ge": 18, "Se": 42}, "density_g_per_cm3": 4.614, "youngs_modulus_gpa": 24.017, "mean_coordination": 2.78, "mean_bond_length_angstrom": 2.444, "formation_energy_ev_per_atom": -0.049, "refractive_index": 3.225, "tauc_gap_ev": 1.076, "bulk_modulus_gpa": 18.244, "shear_modulus_gpa": 9.377, "hse06_gap_between_levels_at_gamma_ev": 0.294, "failures": ["It gave no response to a field. Its gap in r²SCAN is under 0.25 eV, which is too narrow for a finite field."], "structure_from_the_learned_potential": {"cubic_cell_side_angstrom": 14.054, "positions_angstrom": {"As": [[11.855, 12.703, 11.056], [13.946, 12.257, 0.418], [0.864, 7.178, 5.056], [4.993, 2.776, 7.788], [12.193, 6.826, 8.206], [1.783, 12.555, 6.41], [0.479, 10.079, 12.113], [8.748, 3.155, 1.017], [8.15, 8.419, 6.875], [11.491, 3.228, 13.689], [6.52, 1.608, 3.595], [3.397, 10.738, 7.111], [4.364, 3.59, 0.737], [10.475, 5.412, 9.405], [2.0, 9.48, 8.73], [9.499, 10.581, 6.702], [3.846, 8.587, 10.12], [12.253, 13.698, 13.331], [10.337, 6.522, 13.451], [9.372, 4.246, 12.897], [7.34, 12.121, 3.65], [6.184, 13.209, 7.391], [8.582, 0.195, 3.845], [10.443, 13.413, 2.488], [10.332, 2.924, 4.496], [13.983, 13.447, 2.631], [13.114, 5.136, 13.297], [12.576, 1.961, 4.593], [11.685, 0.802, 9.77], [6.434, 2.283, 1.246], [0.501, 12.92, 9.56], [9.271, 1.191, 5.977], [12.19, 1.048, 2.3], [5.279, 13.502, 3.497], [2.008, 11.202, 10.475], [1.295, 4.128, 14.036], [9.367, 12.752, 11.318], [5.45, 0.269, 14.013], [2.399, 14.019, 8.295], [4.214, 5.434, 2.424]], "Ge": [[11.681, 12.343, 4.392], [10.683, 4.416, 6.387], [9.978, 9.272, 10.228], [8.491, 5.318, 2.147], [3.783, 6.235, 7.143], [9.016, 7.581, 4.682], [2.411, 9.949, 13.741], [7.312, 11.5, 5.99], [8.991, 8.641, 13.462], [6.077, 10.728, 0.164], [1.117, 3.218, 2.287], [2.674, 3.242, 8.594], [0.292, 9.474, 2.596], [2.559, 6.693, 11.255], [4.952, 2.906, 11.356], [2.295, 6.174, 0.997], [12.448, 2.358, 11.592], [7.623, 8.546, 2.635]], "Se": [[2.318, 10.482, 2.035], [1.811, 5.449, 8.2], [4.828, 11.778, 8.75], [7.0, 6.777, 1.052], [7.942, 5.341, 4.441], [5.12, 4.505, 6.183], [2.9, 3.944, 3.733], [11.012, 13.691, 6.416], [11.777, 9.156, 8.681], [8.618, 11.164, 9.629], [13.764, 11.91, 7.532], [1.108, 1.848, 7.51], [6.188, 9.403, 5.873], [2.651, 2.597, 10.896], [3.431, 7.721, 13.559], [11.428, 6.666, 5.839], [8.813, 4.949, 7.733], [10.806, 9.876, 12.353], [5.222, 7.288, 8.678], [9.293, 0.784, 10.055], [6.143, 0.89, 11.816], [0.087, 1.007, 12.66], [4.534, 13.907, 5.765], [5.354, 4.668, 12.905], [4.099, 11.512, 13.102], [12.579, 10.485, 1.355], [13.302, 4.013, 3.516], [13.466, 4.474, 11.003], [1.774, 0.924, 2.266], [12.173, 3.683, 8.006], [8.827, 7.252, 10.43], [6.199, 3.794, 9.587], [7.29, 12.833, 0.298], [5.565, 9.847, 2.311], [0.35, 7.812, 11.463], [0.432, 7.037, 2.314], [9.172, 9.905, 1.393], [3.175, 7.68, 5.311], [0.042, 9.433, 4.966], [10.286, 10.278, 4.468], [10.662, 6.285, 1.779], [6.877, 9.278, 12.514]]}}, "structure_relaxed_by_dft": {"cubic_cell_side_angstrom": 13.998, "positions_angstrom": {"As": [[11.853, 12.575, 10.888], [13.945, 12.223, 0.286], [0.698, 7.457, 5.733], [4.992, 2.78, 7.655], [12.146, 6.872, 8.036], [1.726, 12.473, 6.399], [0.452, 10.037, 12.12], [8.773, 3.074, 0.952], [8.077, 8.433, 7.009], [11.432, 3.239, 13.468], [6.451, 1.622, 3.598], [3.388, 10.681, 7.119], [4.341, 3.653, 0.703], [10.549, 5.327, 9.307], [1.966, 9.458, 8.763], [9.484, 10.578, 6.781], [3.845, 8.599, 10.156], [12.217, 13.606, 13.159], [10.264, 6.46, 13.31], [9.226, 4.224, 12.772], [7.334, 12.099, 3.659], [6.12, 13.215, 7.372], [8.573, 0.209, 3.725], [10.459, 13.255, 2.446], [10.316, 2.817, 4.45], [13.957, 13.36, 2.519], [13.067, 5.168, 13.114], [12.586, 1.85, 4.614], [11.74, 0.733, 9.595], [6.401, 2.317, 1.262], [0.492, 12.944, 9.552], [9.137, 1.134, 5.903], [12.144, 1.022, 2.28], [5.244, 13.419, 3.462], [1.989, 11.209, 10.506], [1.28, 4.166, 13.96], [9.361, 12.748, 11.238], [5.455, 0.293, 0.004], [2.401, 13.966, 8.246], [4.122, 5.466, 2.426]], "Ge": [[11.627, 12.205, 4.423], [10.62, 4.373, 6.289], [9.895, 9.199, 10.211], [8.554, 5.238, 2.129], [3.769, 6.293, 7.137], [8.858, 7.536, 4.823], [2.4, 9.871, 13.703], [7.318, 11.527, 6.013], [8.951, 8.592, 13.449], [5.993, 10.663, 0.212], [1.082, 3.23, 2.274], [2.713, 3.268, 8.556], [0.226, 9.427, 2.613], [2.533, 6.669, 11.223], [5.029, 2.903, 11.275], [2.155, 6.227, 1.033], [12.445, 2.334, 11.408], [7.591, 8.491, 2.671]], "Se": [[2.289, 10.447, 2.03], [1.805, 5.454, 8.192], [4.811, 11.766, 8.767], [6.994, 6.703, 1.114], [7.945, 5.251, 4.422], [5.129, 4.6, 6.137], [2.964, 3.801, 3.67], [10.87, 13.584, 6.398], [11.698, 9.138, 8.625], [8.496, 11.096, 9.63], [13.656, 11.85, 7.582], [1.148, 1.875, 7.451], [6.155, 9.417, 5.977], [2.736, 2.547, 10.846], [3.421, 7.654, 13.513], [11.354, 6.642, 5.661], [8.792, 4.928, 7.672], [10.779, 9.794, 12.326], [5.223, 7.27, 8.719], [9.329, 0.807, 9.956], [6.225, 0.914, 11.828], [0.087, 1.042, 12.632], [4.415, 13.787, 5.706], [5.416, 4.688, 12.813], [4.093, 11.432, 12.993], [12.502, 10.554, 1.281], [13.271, 3.975, 3.628], [13.506, 4.432, 10.831], [1.766, 0.945, 2.397], [12.122, 3.664, 7.924], [8.777, 7.164, 10.408], [6.344, 3.604, 9.466], [7.264, 12.742, 0.343], [5.504, 9.73, 2.377], [0.319, 7.789, 11.36], [0.163, 7.1, 1.976], [9.19, 9.808, 1.465], [3.064, 7.629, 5.284], [0.04, 9.594, 5.03], [10.203, 10.131, 4.494], [10.71, 6.165, 1.687], [6.835, 9.217, 12.516]]}}, "run_times": ["melt and quench on a learned NEP in LAMMPS, and an anneal on PET-MAD-S 1.6, 6 runs (100 atoms): 904 to 1,420 s each on 4 vCPUs (AMD EPYC, Intel Xeon).", "r²SCAN+rVV10 relaxation in VASP, 6 runs (100 atoms): 516 to 1,320 s each on 16 vCPUs (AMD EPYC, Intel Xeon).", "r²SCAN response to a field in VASP, with no result: 74 s on 16 vCPUs (Intel Xeon).", "r²SCAN+rVV10 elastic constants in VASP, 6 runs (100 atoms): 595 to 1,187 s each on 16 vCPUs (AMD EPYC).", "HSE06 levels in VASP, 4 runs (100 atoms): 128 to 277 s each on 16 vCPUs (AMD EPYC, Intel Xeon).", "r²SCAN optical spectrum in VASP, 4 runs (100 atoms): 271 to 622 s each on 16 vCPUs (AMD EPYC).", "r²SCAN response to a field in VASP, 3 runs (100 atoms): 1,147 to 2,573 s each on 16 vCPUs (AMD EPYC).", "r²SCAN+rVV10 force constants in VASP, 3 runs (100 atoms): 450 to 625 s each on 16 vCPUs (AMD EPYC, Intel Xeon)."]}